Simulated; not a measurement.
{"formula": "AlVO4", "space_group": "P6_3mc", "property": "relaxed structure and formation energy", "method": {"name": "r²SCAN", "program": "dft", "known_error": "On oxides and halides in our tests, it missed measured formation enthalpies by 0.07 eV per atom and volumes by 1% on average. Its competing phases and elements may have used any of our builds. Put on one zero, their energies agreed within 0.13 meV per atom in nine of ten, but about one magnetic run in fifty ended in another state."}, "notes": ["A learned potential took the relaxation's first steps, and DFT finished it. No distortion of lower symmetry was looked for, except any that an order of spins or orbitals brings, so the crystal may be unstable against one.", "The hull is built from a list of measured and predicted phases of these elements, in the same method. Most of those were relaxed by a learned potential and then loosely by DFT, which in a few left the potential's cell as it was.", "In our tests the cohesive energies of 22 transition metals missed by 0.4 eV per atom on average, and a compound carries its elements' errors in proportion.", "A label such as O1 counts that element's sites, in the structure's order.", "The formation energy is relative to fcc Al, bcc V and O₂ molecules.", "In our tests on thirteen oxides of pentavalent V, the gap in r²SCAN was from 13% narrower than the measured one to 30% wider, and more often wider."], "values": {"formation_energy_eV_per_atom": -2.819, "energy_above_hull_meV_per_atom": 39, "cohesive_energy_eV_per_atom": 6.09, "band_gap_eV": 3.77, "gap_is_direct": true, "least_direct_gap_eV": 3.77, "density_g_per_cm3": 1.88, "volume_Å3_per_atom": 20.93, "magnetic_order": "none", "dimensions_of_bonding": 3, "is_polar": true, "nearest_neighbours_Å": {"V–O": 1.7, "Al–O": 1.74}, "neighbours": {"Al": "4 O (3 at 1.74 and 1 at 1.75 Å) [AlO₄ tetrahedron]", "V": "4 O at 1.70 Å [VO₄ tetrahedron]", "O1": "1 V at 1.70 Å and 1 Al at 1.75 Å (V–O–Al 180°)", "O2": "1 V at 1.70 Å and 1 Al at 1.74 Å (V–O–Al 180°)"}, "shortest_distances_of_other_pairs_Å": {"Al–V": 3.44}, "lowest_mixture_of_other_formulas": [{"formula": "V2O5", "space_group": "P4/n", "share_of_atoms": 0.583, "formation_energy_eV_per_atom": -2.478, "structure_is_from": "our own calculations"}, {"formula": "Al2O3", "space_group": "R-3c", "share_of_atoms": 0.417, "formation_energy_eV_per_atom": -3.308, "structure_is_from": "the Materials Project"}], "energy_above_that_mixture_meV_per_atom": 5}, "structure": {"cell": {"a": 5.624, "c": 9.169}, "sites": [["Al", "2b", "1/3", "2/3", 0], ["V", "2b", "1/3", "2/3", 0.3754], ["O", "2b", "1/3", "2/3", 0.1903], ["O", "6c", 0.4977, 0.5023, 0.4369]], "relaxed_in": "r²SCAN", "before_relaxation": {"source": "a calculated one from the Open Quantum Materials Database", "space_group": "P6_3mc", "cell": {"a": 5.612, "c": 9.166}, "sites": [["Al", "2b", "1/3", "2/3", 0], ["V", "2b", "1/3", "2/3", 0.3749], ["O", "2b", "1/3", "2/3", 0.1888], ["O", "6c", 0.4988, 0.5012, 0.4369]]}}, "notes_on_the_results": {"notes": ["Through its 4 O, Al shares corners with 4 V. Through its 4 O, V shares corners with 4 Al.", "The crystal lies 39 meV per atom above another structure of this formula, one from the Materials Project in space group P-1. That structure has a formation energy of −2.858 eV per atom and 11.8 Å³ per atom, and is listed with 36 atoms in its primitive cell. On its own mesh of k-points, that structure's gap is 3.5 eV in r²SCAN. The Materials Project or the COD lists a sample in that space group.", "The V₂O₅ in the mixture lies 12 meV per atom below a measured form, which is in space group Pmmn (COD 2020756).", "No moments survive from a start with parallel spins.", "The band gap is direct, at M. The valence bands are as high at Γ, to within 0.01 eV."]}, "run_times": {"relaxation_and_ground_state": ["The learned potential PET-OMat, first guess at the structure, which DFT may not use (12 atoms): 9 s on 4 vCPUs (AMD EPYC).", "r²SCAN single point, 2 runs (12 atoms): 10 s (48 k-points, spin-polarised) and 10 s (196 k-points) on 4 vCPUs (AMD EPYC).", "r²SCAN relaxation (12 atoms, 48 k-points, 5 steps): 10 s on 4 vCPUs (AMD EPYC).", "r²SCAN single point with band energies, 2 runs (12 atoms, 48 k-points): 7 s (bands at 8 k-points) and 14 s (bands at 49 k-points) on 4 vCPUs (AMD EPYC).", "Together these used 4.0 vCPU-minutes."]}}